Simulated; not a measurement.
{"formula": "LaCoAl6", "space_group": "P4/mmm", "property": "electric field gradients and quadrupole couplings", "method": {"name": "r²SCAN", "program": "dft", "known_error": "In our tests on 74 crystals, 83 quadrupole couplings of various elements lay typically 10% from the measured ones, and within 25% four times in five, though small ones can be far off."}, "notes": ["The gradients are for atoms at rest. Vzz is the tensor's principal value of largest size. A coupling is the size of eQVzz/h, for the isotope's tabulated quadrupole moment Q (Stone, IAEA, INDC(NDS)-0833, 2021). A site's number counts its element's sites in the structure's order.", "The remaining notes are on the crystal's structure and ground state.", "r²SCAN puts the magnetic metals Cr, Fe and Co too low in energy beside many of their compounds, so one that has been made can seem unstable, most of all where that element is among its competing phases."], "caution": "Some of these results are doubtful; see the notes after them.", "structure": {"cell": {"a": 4.204, "c": 8.38}, "sites": [["La", "1a", 0, 0, 0], ["Co", "1b", 0, 0, 0.5], ["Al", "2h", 0.5, 0.5, 0.1499], ["Al", "4i", 0, 0.5, 0.3452]], "relaxed_in": "r²SCAN", "starting_structure": "a calculated one from the Alexandria database"}, "values": {"sites": {"La": {"Vzz_1e21_V_per_m2": 9.95, "asymmetry": 0.0, "isotope": "139La", "quadrupole_coupling_size_MHz": 49.6, "highest_NQR_line_MHz": 10.6}, "Co": {"Vzz_1e21_V_per_m2": 1.89, "asymmetry": 0.0, "isotope": "59Co", "quadrupole_coupling_size_MHz": 19.2, "highest_NQR_line_MHz": 4.11}, "Al1": {"Vzz_1e21_V_per_m2": -0.72, "asymmetry": 0.0, "Vzz_axis": "along c (towards a neighbouring Al)", "isotope": "27Al", "quadrupole_coupling_size_MHz": 2.55, "highest_NQR_line_MHz": 0.764}, "Al2": {"Vzz_1e21_V_per_m2": 2.29, "asymmetry": 0.24, "Vzz_axis": "at right angles to c", "isotope": "27Al", "quadrupole_coupling_size_MHz": 8.13, "highest_NQR_line_MHz": 2.41}}}, "ground_state": {"method": "r²SCAN", "program": "dft", "energy_above_hull_meV_per_atom": 59, "magnetic_order": "none"}, "notes_on_the_results": {"notes": ["By Löwdin's projections, Al1's p orbital along the axis of Vzz holds 0.78 electrons, and the two across it 0.77 each on average; Al2's p orbital along the axis of Vzz holds 0.62 electrons, and the two across it 0.76 each on average. These counts move charge from anions to cations, so they compare only between sites with like neighbours, and to about 0.03 electron. In our tests an imbalance of under 0.2 electron followed the gradient poorly.", "At La and Co, a coarser mesh of k-points may change the gradient by up to a quarter, or by 0.04 × 10²¹ V/m² where it is small."]}, "run_times": {"this_property": ["r²SCAN single point with electric field gradients (8 atoms, 2,700 k-points): 10 s on 16 vCPUs (AMD EPYC).", "r²SCAN single point with electric field gradients (8 atoms, 1,210 k-points): 17 s on 4 vCPUs (AMD EPYC).", "r²SCAN single point (8 atoms, 576 k-points): 13 s on 4 vCPUs (AMD EPYC).", "Together these used 4.7 vCPU-minutes."]}}